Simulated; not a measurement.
{"formula": "SrRu2O8", "space_group": "R-3", "property": "infrared spectrum", "method": {"name": "PBEsol+U (U = 3.5 eV on Ru), from the harmonic vibrations at Γ and the Born charges", "program": "dft", "known_error": "In our tests of r²SCAN on 200 measured infrared and Raman lines of 41 crystals, half of the frequencies were within 1.6% and nine in ten within 7%, soft ones worst, but no intensity was compared with a measurement; none of those tests was on a magnet or was in PBEsol+U."}, "notes": ["By symmetry, the optical modes are 15Ag, seen in Raman spectra alone; and 15Au, seen in infrared spectra alone.", "Only a few kinds of bond are examined in naming a mode's motion, so it may also stretch others.", "The magnetic order has less symmetry than the atoms, and the modes are averaged over its domains, so any splitting that it causes is left out.", "The lines are at their harmonic, transverse frequencies. Stability away from Γ wasn't calculated. Intensities are areas, averaged over directions and for a mole of the formula as it's written. A relative one has the largest as 100, and is null where symmetry forbids the line. Only the main shares of the kinetic energy are given.", "HSE06, or a U, can also open a gap in a crystal that is really a metal, and an insulator's response then doesn't apply to it.", "The remaining notes are on the crystal's structure and ground state.", "Without a U, r²SCAN can turn an insulating oxide or halide with moments into a metal.", "r²SCAN can give a metal moments that are too large, or that the real one lacks, and can choose the wrong order."], "caution": "Some of these results are doubtful; see the notes after them.", "structure": {"cell": {"a": 6.955, "c": 12.511}, "sites": [["Sr", "3a", 0, 0, 0], ["Ru", "6c", 0, 0, 0.3394], ["O", "6c", 0, 0, 0.202], ["O", "18f", 0.0586, 0.2556, 0.6119]], "relaxed_in": "r²SCAN", "starting_structure": "a calculated one from the Alexandria database"}, "values": {"infrared_active_lines": 15, "strongest_line_cm-1": null}, "ground_state": {"method": "r²SCAN", "program": "dft", "energy_above_hull_meV_per_atom": 84, "magnetic_order": "ferromagnetic"}, "notes_on_the_results": {"notes": ["In r²SCAN the gap is under 0.3 eV, so the crystal was relaxed again in PBEsol+U, with a U of 3.5 eV on Ru. These results are for that crystal, and the structure that is given is the one from which it began. The new cell is 0.2% larger, with the space group P-1, and its gap on the k-mesh is 0.16 eV. Any axes, sites and symmetries in these results are that group's. In PBEsol+U the least direct gap is only 0.17 eV, under our limit of 0.3 eV, below which the response to a field may not be converged. So the spectrum's numbers are only as calculated, and none but the number of lines counts as a value.", "The second strongest line, at 855 cm⁻¹, is 91% as strong as the strongest, so a small error could make them change places.", "The Born charges, as means over directions and each element's atoms, are 3.48 for Sr, 3.09 for Ru and −1.21 for O. A line's dipole needn't follow from the mean Born charges, since their principal values run from −3.31 to 0.05 for O.", "The crystal has no gap in r²SCAN, and a separate run found one of 1.38 eV in HSE06. That gap is from a start with the d or f orbitals filled another way, which ends 3 meV per atom below the usual start, with no atom moved. A run from such a start needn't keep the magnetic order.", "The remaining notes are on the crystal's structure and ground state.", "The crystal's relaxation began in space group C2/c with 22 atoms in the primitive cell, and didn't keep that symmetry, though it ended within 0.03 Å of some that it had lacked.", "The ground state leaves out spin–orbit coupling, which is strong on Ru, and can change or remove the moments, and with them the order and any gap."]}, "run_times": {"this_property": ["PBEsol+U single point, 10 runs (spin-polarised): from 17 s (11 atoms, 252 k-points) to 2.9 min (44 atoms, 96 k-points) on 16 vCPUs (AMD EPYC), summing to 10 min.", "PBEsol+U search for the lowest filling of the orbitals (44 atoms, 6 k-points, spin-polarised, light settings): 9.1 min on 16 vCPUs (AMD EPYC).", "PBEsol+U search for the lowest filling of the orbitals (44 atoms, 6 k-points, spin-polarised, light settings): 21 min on 4 vCPUs (AMD EPYC).", "PBEsol+U relaxation, 3 runs (44 atoms, spin-polarised): from 92 s (36 k-points, 2 steps) to 18 min (72 k-points, 20 steps) on 16 vCPUs (AMD EPYC), summing to 22 min.", "PBEsol+U single point with band energies, 2 runs (11 atoms, 252 k-points, spin-polarised): 30 s (bands at 53 k-points) and 48 s (bands at 389 k-points) on 16 vCPUs (AMD EPYC).", "PBEsol+U DFPT Γ-point phonons, permittivity and Born charges with their ground state (11 atoms, 252 k-points, 384-point k-mesh for the field's response in a reduced basis, 2,640-point k-mesh for the sum of the electric susceptibility, spin-polarised): 60 min on 16 vCPUs (AMD EPYC).", "Together these used 29 vCPU-hours."]}}